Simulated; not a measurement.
{"formula": "Ni3V2O8", "space_group": "Cmce", "property": "dielectric response", "method": {"name": "PBEsol+U (U = 6.2 eV on Ni and 2.4 eV on V) perturbation theory, at 0 K, in its magnetic order and averaged over that order's domains", "program": "dft", "known_error": "In our tests of PBEsol on magnetic insulators, nearly all with a U, the electronic permittivity was typically 17% above the measured one (17 crystals, whose mean errors ran from 5 to 40%), and the static one typically 15% off, mostly too high, and at worst by about 43% (19, many measured at room temperature)."}, "notes": ["The indices and the reflectance, at normal incidence, hold well below the gap and above the vibrations, and the polarisability is by Clausius and Mossotti's relation. A single permittivity is a mean over directions, and the single index and the reflectance follow from the mean electronic permittivity. The principal indices are listed lowest first, and the birefringence is their spread.", "Tensors have x along a and y in the plane of a and b, and a Born tensor is that of the atom at its site's listed position, with a row for each direction of the field. An element's sites are numbered in the structure's order.", "The listed frequencies are harmonic, at Γ and transverse, with each degenerate set given once. Stability away from Γ wasn't calculated.", "The remaining notes are on the crystal's structure and ground state.", "In our tests on oxides of divalent Mn or Ni, the gap in r²SCAN with a U was mostly too narrow, by up to 1.8 eV.", "r²SCAN+U can choose the wrong magnetic order, or give one to a crystal that really has none."], "caution": "The crystal's structure or ground state is in some doubt; see the notes after the results.", "structure": {"cell": {"a": 5.92, "b": 11.402, "c": 8.237}, "sites": [["Ni", "4a", 0, 0, 0], ["Ni", "8e", 0.25, 0.1304, 0.25], ["V", "8f", 0, 0.124, 0.6188], ["O", "8f", 0, -0.0004, 0.2459], ["O", "8f", 0, 0.2489, 0.2298], ["O", "16g", 0.2338, 0.1187, 0.4992]], "relaxed_in": "r²SCAN+U (U = 2.4 eV on Ni and 1 eV on V)", "starting_structure": "a measured one from the Crystallography Open Database"}, "values": {"static_permittivity": 10.0, "electronic_permittivity": 5.17, "ionic_permittivity": 4.85, "refractive_index": 2.27, "principal_refractive_indices": [2.255, 2.282, 2.283], "birefringence": 0.028, "reflectance_below_the_gap": 0.151, "electronic_polarisability_Å3_per_formula_unit": 19.3, "static_permittivity_tensor": [[9.77, 0, 0], [0, 10.3, 0], [0, 0, 9.98]], "electronic_permittivity_tensor": [[5.08, 0, 0], [0, 5.21, 0], [0, 0, 5.21]], "born_charges_e": [{"site": "Ni1", "mean": 2.51, "tensor": [[3.26, 0, 0], [0, 1.78, -0.32], [0, -0.63, 2.49]]}, {"site": "Ni2", "mean": 2.41, "tensor": [[2.05, 0, -0.64], [0, 2.77, 0], [0.03, 0, 2.41]]}, {"site": "V", "mean": 4.02, "tensor": [[3.78, 0, 0], [0, 4.19, 0.15], [0, -0.12, 4.1]]}, {"site": "O1", "mean": -2.14, "tensor": [[-1.24, 0, 0], [0, -2.81, 1.24], [0, 1.48, -2.37]]}, {"site": "O2", "mean": -1.92, "tensor": [[-1.13, 0, 0], [0, -3.25, 1.2], [0, 1.28, -1.37]]}, {"site": "O3", "mean": -1.82, "tensor": [[-2.55, 0.31, 1.31], [0.34, -0.9, 0.01], [1.19, -0.16, -2.01]]}], "infrared_active_frequencies_cm-1": [144, 149, 172, 182, 197, 198, 213, 222, 240, 255, 291, 301, 309, 318, 322, 324, 325, 332, 370, 371, 405, 418, 445, 448, 646, 658, 787, 791, 828, 833, 885], "permittivity_that_each_adds": [0.0, 0.0, 0.02, 0.0, 0.02, 0.01, 0.05, 0.02, 0.71, 0.37, 0.58, 0.04, 0.01, 0.19, 0.16, 0.01, 0.08, 0.11, 0.13, 0.2, 0.03, 0.1, 0.03, 0.0, 0.47, 0.61, 0.49, 0.18, 0.1, 0.09, 0.05], "other_optical_frequencies_cm-1": [120, 131, 142, 152, 162, 169, 174, 180, 184, 202, 211, 226, 243, 252, 264, 270, 282, 290, 308, 320, 322, 323, 345, 349, 355, 372, 390, 400, 410, 414, 445, 449, 451, 461, 473, 657, 692, 778, 802, 803, 811, 820, 846, 848], "highest_polar_longitudinal_frequency_cm-1": 922}, "measured": ["Measured: highest zone-centre phonon 885 cm⁻¹ (orthorhombic Kagome-staircase, powder, 300 K, FTIR transmission)."], "ground_state": {"method": "r²SCAN+U", "program": "dft", "energy_above_hull_meV_per_atom": 0, "magnetic_order": "ferrimagnetic", "kind_of_order_is_decided_in_this_method": false}, "notes_on_the_results": {"notes": ["Perturbation theory here doesn't take r²SCAN+U with spin, so the crystal was relaxed again in PBEsol+U, with a U of 6.2 eV on Ni and 2.4 eV on V. These results are for that crystal, and the structure that is given is the one from which it began. The new cell is 0.2% larger, and its gap on the k-mesh is 2.80 eV.", "Of the 4.85 that the ions add to the mean permittivity, 0.71 comes from the vibration at 240 cm⁻¹ (kinetic energy 63% Ni and 28% O), 0.61 from that at 658 cm⁻¹ (70% O and 29% V) and 0.58 from that at 291 cm⁻¹ (53% Ni and 38% O). The polar vibrations' mean frequency, weighted by what each adds and taken over inverse squares, is 349 cm⁻¹.", "The lowest optical vibration's kinetic energy is 52% Ni, 25% V and 23% O, and the highest one's 74% O and 26% V.", "The structure's symmetry forbids piezoelectricity.", "The remaining notes are on the crystal's structure and ground state.", "The magnetic order is undecided, since the lowest states are too close to rank with confidence.", "The gap depends on the order: in r²SCAN+U and on the same k-points, another state, with opposed spins and no net moment, has a gap that is 0.07 eV wider."]}, "run_times": {"this_property": ["PBEsol+U single point (26 atoms, 45 k-points, spin-polarised): 34 s on 4 vCPUs (AMD EPYC).", "PBEsol+U single point (26 atoms, 160 k-points, spin-polarised): 61 s on 16 vCPUs (Intel Xeon).", "PBEsol+U relaxation (26 atoms, 45 k-points, spin-polarised, 6 steps): 78 s on 16 vCPUs (Intel Xeon).", "PBEsol+U single point with band energies, 3 runs (26 atoms, 160 k-points, spin-polarised): from 72 s (bands at 64 k-points) to 1.7 min (bands at 25 k-points) on 16 vCPUs (Intel Xeon), summing to 4.2 min.", "PBEsol+U DFPT Γ-point phonons, permittivity and Born charges with their ground state (26 atoms, 60 k-points, 144-point k-mesh for the field's response in a reduced basis, spin-polarised): 86 min on 16 vCPUs (AMD EPYC).", "Together these used 25 vCPU-hours."]}}